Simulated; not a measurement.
{"film": "amorphous In–Ga oxide (In:Ga = 2:1)", "defect": "one H in an oxygen vacancy", "method": "Plane-wave PAW DFT in VASP 6.6.1, with the potentials In_d, Ga_d_GW, Zn, O and H, at 450 eV, in a periodic amorphous cell of about 72 metal atoms, made self-consistent at the one k-point (¼, ¼, ¼). Each run begins with a rough one in PBEsol, which in a charged cell gives a BRMIX warning, as it starts from neutral atoms. Every run is a single point at a structure that r²SCAN relaxed in our DFT code, in a cell that a learned potential had quenched. A defect's structure is a minimum from a search about one site. It needn't be the lowest there, nor its charge the stable one. The cell has one defect for about 100 O, and a uniform background cancels any charge. Its O are matched to the perfect film's by the least movement, which also names any vacant site, and a distance from the defect is from the nearest of that site and its H. r²SCAN and LAK are meta-GGAs, and HSE06 is a screened hybrid. A quadrupole coupling, as NMR sees it, is C_Q = eQV_zz/h, where V_zz is the largest principal value in size of the electric field gradient at the nucleus, with the atoms at rest and no spin. η is that tensor's asymmetry, from 0 to 1, and near 1 the sign of C_Q means little. Q is 2.85783 for ²H, −25.58 for ¹⁷O, 772 for ¹¹⁵In, 107 for ⁷¹Ga and 122 for ⁶⁷Zn, in mb (Pyykkö, Mol. Phys. 116, 1328, 2018), the last good to 8%. The cores are frozen, so their polarisation is left out. The atoms described are any H, any hydroxyl's O, the nearest metal to any H on metal and, where electrons are trapped, the nearby metal or pair of metals whose spheres gain most s electrons in r²SCAN. Beside an H, those must also match the metals that hold the electrons in our DFT code. If that leaves no O or no metal, the most changed one is added, which is that within 4 Å whose 1s level the defect moves most, up or down. In, Ga and Zn count as bonded to O within 2.65, 2.35 and 2.5 Å, and to H within 2.45, 2.2 and 2.25, and H to O within 1.3.", "film's_making": "The film is modelled by 8 cubic, periodic and stoichiometric cells of 180 atoms, with no surface and no hydrogen of their own. A learned potential cooled each from a melt, at 10 K/ps from 1,900 to 700 K, at no pressure. r²SCAN relaxed the cells to zero pressure, though a cube keeps a shear stress of about 1 GPa, and aged them: it put a vacancy (neutral, and +2) or a proton at each O, or a hydride beside each metal atom, relaxed, undid that and relaxed again, and kept any form that was over 0.04 eV lower with no O–O or metal–metal bond. A wider search can still find lower ones. A sputtered or ALD film isn't made so, and its structure may differ.", "known_errors": "Against PySCF's r²SCAN with all electrons in 11 small molecules, the gradients at In, Ga and Zn were on average 10 to 12% too small with the usual potentials, and 2 to 4% with semicore ones, which free the next s and p shells. With either they were about 4% too small at O, and 3% too large at H. In four cells of amorphous InGaZnO₄, semicore potentials raised In's by 10%, Ga's by 9% and Zn's by 4%. No value here is corrected for that. In five defects' cells with the usual potentials, a cutoff of 600 eV or four k-points moved an element's in r²SCAN by under 1% on average. No larger cell was tried, and no second code has repeated a film.", "lab_check": "Against seven measured couplings of Zn, Ga and O in crystalline oxides and hydroxides, r²SCAN's median miss was 20%, which misses our bar of 15%, LAK's 20% and HSE06's 18%. r²SCAN's were 20 to 26% too small at three Ga, 43% at the one Zn, and up to 17% too large at three O. With semicore potentials, which we tried afterwards, its median miss was 18%. We found none at In or H, or in a film.", "series": "Quadrupole couplings: single H atoms in oxygen vacancies in amorphous In–Ga oxide (In:Ga = 2:1)", "cell": {"name": "cell 6, site 137", "atoms_with_no_defect": "In48 Ga24 O108", "side_Å": 13.28, "film's_density_g/cm³": 6.44}, "charge": "+1", "hydrogen_is": "H on metal", "metals_about_the_vacant_site_in_the_perfect_film": "In2Ga", "atoms_within_4_Å_of_the_defect_or_described_below,_by_their_numbers_in_this_cell,_xyz_in_Å": "the vacant site: 0.04 0.09 -0.28; H 179: 0.00 0.00 0.00; Ga 55: 0.54 -1.27 0.90; In 14: 0.11 2.08 0.32; O 161: 2.31 1.28 -0.47; In 28: 1.50 0.96 -2.34; O 154: -0.69 -1.47 2.23; O 149: 0.53 -2.81 -0.05; O 138: -0.12 1.71 2.34; O 167: 2.28 -1.02 1.48; O 123: 0.13 2.66 -1.70; O 156: 0.00 -0.07 -3.23; O 122: -2.04 2.37 -0.03; O 100: 2.34 -1.24 -1.85; In 47: -1.85 -0.87 -2.86; In 45: -1.77 0.20 2.96; O 129: -3.10 -1.22 -1.20; O 124: -2.54 1.18 -2.43; In 31: 3.49 -0.60 -0.17; In 6: -3.55 0.76 -0.63; O 98: -3.41 -0.01 1.42; In 1: 1.16 -3.01 -2.00; O 126: 1.56 3.50 1.05", "nuclei": [{"nucleus": "²H of atom 179", "is": "an H on metal", "neighbours_(and_how_many_O_each_metal_has)": "Ga at 1.65 Å (3 O), In at 2.11 Å (5 O); nearest O at 2.69 and 2.76 Å", "C_Q_MHz": {"r²SCAN": 0.065, "LAK": 0.067, "HSE06": 0.067}, "η": {"r²SCAN": 0.18, "LAK": 0.17, "HSE06": 0.18}}, {"nucleus": "¹⁷O of atom 161", "is": "the most changed O within 4 Å", "neighbours_(and_how_many_O_each_metal_has)": "In at 2.06 Å (6 O), In at 2.18 Å (6 O), In at 2.24 Å (6 O), In at 2.48 Å (5 O)", "from_the_defect_Å": 2.58, "in_the_perfect_film": "In at 2.05 Å (6 O), In at 2.08 Å (6 O), In at 2.15 Å (6 O)", "moved_from_there_Å": 0.36, "in_the_perfect_film_in_r²SCAN": {"C_Q_MHz": 4.71, "η": 0.78}, "C_Q_MHz": {"r²SCAN": -3.24, "LAK": -3.03, "HSE06": -3.41}, "η": {"r²SCAN": 0.48, "LAK": 0.47, "HSE06": 0.49}}, {"nucleus": "⁷¹Ga of atom 55", "is": "the nearest metal to an H on metal", "neighbours": "O at 1.81, 1.82 and 1.85 Å; H at 1.65 Å; nearest metal In at 3.21 Å", "from_the_defect_Å": 1.65, "in_the_perfect_film": "O at 1.82, 1.84, 1.84 and 1.86 Å; nearest metal Ga at 3.24 Å", "moved_from_there_Å": 0.08, "in_the_perfect_film_in_r²SCAN": {"C_Q_MHz": 4.5, "η": 0.98}, "C_Q_MHz": {"r²SCAN": 9.2, "LAK": 9.3, "HSE06": 9.8}, "η": {"r²SCAN": 0.51, "LAK": 0.47, "HSE06": 0.46}}], "other_atoms_within_4_Å": {"columns": "the atom (and its neighbours), its distance from the defect in Å, C_Q in MHz in the perfect film in r²SCAN, the same here in r²SCAN, LAK and HSE06, and η here in r²SCAN", "rows": ["In 14 (5 O and 1 H, was 5 O) 2.08 -203 299 296 313 0.97", "In 28 (6 O) 2.67 -368 -305 -304 -322 0.54", "O 154 (InGa2) 2.76 5.86 5.78 5.37 6.03 0.13", "O 149 (InGa2) 2.86 4.95 5.03 4.61 5.28 0.46", "O 138 (In3Ga) 2.90 0.97 -1.32 -1.21 -1.38 0.91", "O 167 (In2Ga) 2.90 4.69 4.68 4.32 4.89 0.62", "O 123 (In4) 2.93 1.96 1.94 1.77 2.07 0.57", "O 156 (In3) 2.95 5.33 5.77 5.32 6.06 0.38", "O 122 (In3Ga) 3.09 2.36 2.61 2.50 2.68 0.67", "O 100 (In3Ga) 3.09 1.96 2.27 2.13 2.34 0.42", "In 47 (5 O) 3.33 -205 143 142 149 0.85", "In 45 (6 O) 3.45 -205 -219 -216 -232 0.38", "O 129 (In4) 3.52 -2.81 -2.74 -2.48 -2.93 0.75", "O 124 (In4) 3.53 -1.80 -1.81 -1.68 -1.90 0.77", "In 31 (6 O) 3.53 42 101 100 107 0.18", "In 6 (6 O) 3.66 249 239 237 249 0.85", "O 98 (In4) 3.69 1.87 -1.90 -1.76 2.05 0.97", "In 1 (6 O) 3.72 415 410 407 429 0.69", "O 126 (In4) 3.97 3.31 3.20 3.01 3.32 0.65"]}, "run_times": ["r²SCAN ground state, with core levels and field gradients, in VASP, 2 runs (180 atoms): 545 to 667 s each on 16 vCPUs (AMD EPYC, Intel Xeon).", "LAK ground state, with core levels and field gradients, in VASP (180 atoms): 553 s on 16 vCPUs (AMD EPYC).", "HSE06 ground state, with core levels and field gradients, in VASP (180 atoms): 3,111 s on 16 vCPUs (AMD EPYC)."]}